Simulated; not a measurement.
{"formula": "Ca5Sb4", "space_group": "Cmce", "property": "electric field gradients and quadrupole couplings", "method": {"name": "r²SCAN+rVV10", "program": "dft", "known_error": "These runs use's own PAW data, which differ from the ground state's."}, "notes": ["The gradients are for atoms at rest. Vzz is the tensor's principal value of largest size. A coupling is the size of eQVzz/h, for the isotope's tabulated quadrupole moment Q (Stone, IAEA, INDC(NDS)-0833, 2021). A site's number counts its element's sites in the structure's order.", "Spin–orbit coupling is left out, which can move the gradients at and beside Sb. In our tests it moved some heavy elements' by next to nothing, and Bi's in Bi₂Se₃ by over half."], "caution": "Some of these results are doubtful; see the notes after them.", "values": {"sites": {"Ca1": {"Vzz_1e21_V_per_m2": -1.62, "asymmetry": 0.06, "isotope": "43Ca", "quadrupole_coupling_size_MHz": 1.6, "highest_NQR_line_MHz": 0.343}, "Ca2": {"Vzz_1e21_V_per_m2": -2.24, "asymmetry": 0.74, "isotope": "43Ca", "quadrupole_coupling_size_MHz": 2.21, "highest_NQR_line_MHz": 0.445}, "Sb1": {"Vzz_1e21_V_per_m2": -1.58, "asymmetry": 0.95, "Vzz_axis": "at 25° to its shortest bond (to Ca)", "isotope": "121Sb", "quadrupole_coupling_size_MHz": 20.8, "highest_NQR_line_MHz": 5.53}, "Sb2": {"Vzz_1e21_V_per_m2": 47.2, "asymmetry": 0.04, "Vzz_axis": "towards a neighbouring Sb", "isotope": "121Sb", "quadrupole_coupling_size_MHz": 620, "highest_NQR_line_MHz": 186}}}, "structure": {"cell": {"a": 16.176, "b": 8.197, "c": 8.212}, "sites": [["Ca", "4a", 0, 0, 0], ["Ca", "16g", 0.1462, 0.1684, 0.3351], ["Sb", "8d", 0.1987, 0, 0], ["Sb", "8f", 0, 0.1234, 0.6236]], "relaxed_in": "r²SCAN+rVV10", "starting_structure": "a guess, made by putting other elements into another crystal's structure, and relaxing or resizing it with learned potentials"}, "ground_state": {"method": "r²SCAN+rVV10", "program": "dft", "energy_above_hull_meV_per_atom": 0, "magnetic_order": "none"}, "notes_on_the_results": {"notes": ["By Löwdin's projections in the DFT code, Sb1's p orbital along the axis of Vzz holds 1.43 electrons, and the two across it 1.42 each on average; Sb2's p orbital along the axis of Vzz holds 0.97 electrons, and the two across it 1.50 each on average. These counts move charge from anions to cations, so they compare only between sites with like neighbours, and to about 0.03 electron. In our tests such counts followed large changes of a gradient, but not always those of about 10%.", "At Ca1 and Ca2, a coarser mesh of k-points may change the gradient by up to a quarter, or by 0.04 × 10²¹ V/m² where it is small.", "Where the asymmetry is near 1, Vzz's sign and axis say little.", "The remaining notes are on the crystal's structure and ground state.", "The crystal's relaxation began in space group Pnma with 36 atoms in the primitive cell, and ended within 0.03 Å of the higher symmetry of space group Cmce.", "The ground state's bands, in r²SCAN+rVV10, touch or overlap only slightly, and that functional can close a real gap."]}, "run_times": {"this_property": ["r²SCAN+rVV10 single point with electric field gradients (18 atoms, 360 k-points): 3.3 min on 4 vCPUs (Intel Xeon).", "r²SCAN+rVV10 single point with electric field gradients on a coarser k-mesh as a check (18 atoms, 162 k-points): 46 s on 4 vCPUs (Intel Xeon).", "r²SCAN+rVV10 single point (18 atoms, 90 k-points): 11 s on 16 vCPUs (AMD EPYC).", "Together these used 19 vCPU-minutes."]}}